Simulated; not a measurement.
{"formula": "CsLi3Ca4Br12", "space_group": "Im-3", "property": "effective masses", "method": {"name": "r²SCAN+rVV10 without spin–orbit coupling or phonons, as the bare bands' conductivity masses, averaged over each edge's carriers at 300 K", "program": "The DFT code and BoltzTraP2 26.3.1", "known_error": "In our tests against HSE06 with spin–orbit coupling, r²SCAN's mean masses were 8% off for the electrons of 12 semiconductors and 13% off for the holes of nine, which were mostly too light."}, "notes": ["The distance to the next band is the least at one k-point, among the states within 0.1 eV of the edge.", "Spin–orbit coupling splits a degenerate valence top, and in our tests on nine cubic crystals made the holes' density-of-states mass 1.8 times lighter.", "The remaining notes are on the crystal's structure and ground state.", "The gap of a halide in r²SCAN+rVV10 is typically 25 to 35% too narrow, by our tests."], "values": {"electron_mass_mₑ": 0.36, "electron_density_of_states_mass_mₑ": 0.35, "effective_density_of_conduction_states_at_300_K_per_cm3": 5.2e+18, "conduction_bottom_at": "Γ", "distance_to_the_next_conduction_band_eV": 0.34, "hole_mass_mₑ": 2.3, "hole_density_of_states_mass_mₑ": 5.2, "effective_density_of_valence_states_at_300_K_per_cm3": 3e+20, "valence_top_at": "H", "distance_to_the_next_valence_band_eV": 0.0}, "structure": {"cell": {"a": 10.622}, "sites": [["Cs", "2a", 0, 0, 0], ["Li", "6b", 0, 0.5, 0.5], ["Ca", "8c", 0.25, 0.25, 0.25], ["Br", "24g", 0, 0.173, 0.3173]], "relaxed_in": "r²SCAN+rVV10", "starting_structure": "a calculated one from the Alexandria database"}, "ground_state": {"method": "r²SCAN+rVV10", "program": "dft", "energy_above_hull_meV_per_atom": 36, "magnetic_order": "none"}, "notes_on_the_results": {"notes": ["Three bands meet at the valence top, to within 5 meV."]}, "run_times": {"this_property": ["r²SCAN+rVV10 single point with band energies, 6 runs (20 atoms, 3×3×3 k-mesh): from 8 s (bands at 11 k-points) to 43 s (bands at 320 k-points) on 16 vCPUs (Intel Xeon), summing to 2.5 min.", "BoltzTraP2, band interpolation and Boltzmann transport (20 atoms, 13 bands, 231 irreducible k-points): 11 s on 4 vCPUs (AMD EPYC).", "Together these used 41 vCPU-minutes."]}}